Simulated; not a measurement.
{"formula": "GaAs", "space_group": "F-43m", "property": "relaxed structure and ground state", "method": {"name": "PBE", "program": "VASP 6.6.1", "in_general": "The crystal is relaxed with density functional theory in VASP, a plane-wave PAW code, using PBE, a GGA functional, with spin. DFT starts from a learned potential's guess (PET-MAD or PET-OMat) where that lies near the starting structure, and from the starting structure too where the guess goes far. A few collinear magnetic orders are tried wherever a moment survives, and the relaxation keeps the starting symmetry unless such an order lowers it. All this is at 0 K, for perfectly ordered crystals, without zero-point energy, spin–orbit coupling, a Hubbard U or long-range dispersion forces. VASP gives the energies, forces and stresses, and our own optimiser moves the atoms and the cell, with the stress corrected for the finite cutoff."}, "values": {"volume_Å3_per_atom": 23.67, "density_g_per_cm3": 5.07, "formation_energy_eV_per_atom": -0.351, "band_gap_eV": 0.17, "least_direct_gap_eV": 0.17, "magnetic_order": "none"}, "structure": {"cell": {"a": 5.742}, "sites": [["Ga", "4a", 0, 0, 0], ["As", "4c", 0.25, 0.25, 0.25]], "relaxed_in": "PBE", "starting_structure": "a measured one from the Crystallography Open Database", "before_relaxation": {"space_group": "F-43m", "cell": {"a": 5.654}, "sites": [["Ga", "4a", 0, 0, 0], ["As", "4c", 0.25, 0.25, 0.25]]}}, "measured": ["Measured at an unlisted temperature: a = 5.654 Å (Wyckoff, Crystal Structures, volume 1, 1963; COD 9008845). The relaxed volume is 4.7% larger."], "notes_on_the_results": {"notes": ["Relaxed GaAs: space group F-43m, 2 atoms in the primitive cell, 23.67 Å³ per atom, 5.07 g/cm³", "Neighbours: Ga has 4 As at 2.49 Å [GaAs₄ tetrahedron]. As has 4 Ga at 2.49 Å.", "Formation energy: −0.351 eV per atom, from α-Ga (space group Cmce) and grey As (space group R-3m).", "Magnetism: no moments survive from a start with parallel spins.", "Band gap (PBE): 0.17 eV, direct, at Γ."]}, "run_times": {"this_calculation": ["VASP, PBE single point, 2 runs (2 atoms): 6 s (432 k-points) and 10 s (5×5×5 k-mesh, spin-polarised, light settings) on 16 vCPUs (AMD EPYC).", "The learned potential PET-OMat, finite-difference Hessian to precondition DFT's relaxation (2 atoms): 9 s on 4 vCPUs (AMD EPYC).", "VASP, PBE relaxation (2 atoms, 6×6×6 k-mesh, 2 steps): 11 s on 16 vCPUs (AMD EPYC).", "VASP, PBE single point with band energies (2 atoms, 432 k-points, bands at 100 k-points): 13 s on 16 vCPUs (AMD EPYC).", "Together these used 11 vCPU-minutes."]}}